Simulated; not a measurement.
{"formula": "RbPuSn2F8", "space_group": "P2/m", "property": "effective masses", "method": {"name": "r²SCAN+rVV10 without spin–orbit coupling or phonons, as the bare bands' conductivity masses, averaged over each edge's carriers at 300 K", "program": "The DFT code and BoltzTraP2 26.3.1"}, "notes": ["The layers lie in the bc plane.", "A carrier's mass is the harmonic mean over directions.", "The distance to the next band is the least at one k-point, among the states within 0.1 eV of the edge.", "A density-of-states mass is that of one band with both spins which would hold as many carriers.", "The moments are held in their order, which a real crystal may have lost at 300 K. Another order, even of nearly the same energy, can halve or double a heavy mass.", "Values are capped at 50 mₑ. A heavier mass is only rough, and the interpolation's noise can make it far too light.", "In reality an actinide's 5f bands are much changed by spin–orbit coupling and by correlation, which are left out, so the figures for any edge that is made of them are only a rough guide.", "Coordinates of k are in the reciprocal axes of the conventional cell.", "The remaining notes are on the crystal's structure and ground state.", "A partly filled 5f shell has several states in r²SCAN, and a calculation can end in one that is up to 0.1 eV per atom above the lowest, with another gap and another ranking of the magnetic orders.", "r²SCAN puts the filled 5f levels of plutonium too high and the empty ones too low, so the real gap may be much wider than r²SCAN's, as it was by 1.5 to 2 eV in our tests of three dioxides.", "With spin–orbit coupling a gap in r²SCAN+rVV10 is usually too narrow, so it needn't be nearer the real one than the gap without.", "r²SCAN+rVV10 can choose the wrong magnetic order, or give one to a crystal that really has none."], "caution": "Some of these results are doubtful; see the notes after them.", "structure": {"cell": {"a": 6.319, "b": 4.245, "c": 7.691, "beta": 93.13}, "sites": [["Rb", "1a", 0, 0, 0], ["Pu", "1c", 0, 0, 0.5], ["Sn", "2n", 0.4531, 0.5, 0.748], ["F", "2m", 0.2464, 0, 0.3057], ["F", "2m", 0.2986, 0, 0.7293], ["F", "2n", 0.1076, 0.5, 0.6396], ["F", "2n", 0.2972, 0.5, 0.9803]], "relaxed_in": "r²SCAN+rVV10", "starting_structure": "a calculated one from the Alexandria database"}, "values": {"electron_mass_mₑ": 29, "electron_masses_by_direction_mₑ": {"along b": 12, "at 6° from a": "over 50", "at 6° from the normal to the ab plane": "over 50"}, "electron_mass_within_layers_mₑ": 23, "electron_density_of_states_mass_mₑ": 10, "effective_density_of_conduction_states_at_300_K_per_cm3": 8.3e+20, "conduction_bottom_at": "zone-boundary point k = (0.5, 0, 0)", "distance_to_the_next_conduction_band_of_its_spin_eV": 0.3, "distance_to_the_conduction_bottom_of_the_other_spin_eV": 0.57, "hole_mass_mₑ": "over 50", "hole_masses_by_direction_mₑ": {"along b": 39, "at 10° from a": "over 50", "at 10° from the normal to the ab plane": "over 50"}, "hole_mass_within_layers_mₑ": "over 50", "hole_density_of_states_mass_mₑ": 22, "effective_density_of_valence_states_at_300_K_per_cm3": 2.6e+21, "valence_top_at": "zone-boundary point k = (0.5, 0.5, 0)", "distance_to_the_next_valence_band_of_its_spin_eV": 0.0, "distance_to_the_valence_top_of_the_other_spin_eV": 1.79}, "ground_state": {"method": "r²SCAN+rVV10", "program": "dft", "energy_above_hull_meV_per_atom": 81, "magnetic_order": "ferromagnetic", "kind_of_order_is_decided_in_this_method": false}, "notes_on_the_results": {"notes": ["Electrons, whose edge lies at the zone-boundary point k = (0.5, 0, 0): 12.1 mₑ along b, 60 at 6° from a and 180 at 6° from the normal to the ab plane, with a harmonic mean of 28.6. Within the layers the mass runs from 12.1 mₑ along b to 170 along c, with a harmonic mean of 22.6, or 19.5 with the heavier counted as 50. Their density-of-states mass, that of one band with both spins which would hold as many carriers as all their valleys do, is 10.3 mₑ. At the edge's own wavevector, the next band of its spin lies 0.36 eV higher. Among the states within 0.1 eV of the edge, that vertical distance falls to about 0.30 eV. The other spin's edge lies about 0.57 eV higher.", "Holes, whose edge lies at the zone-boundary point k = (0.5, 0.5, 0): 39.3 mₑ along b, 1300 at 10° from a and 2400 at 10° from the normal to the ab plane, with a harmonic mean of 110. Within the layers the mass runs from 39.3 mₑ along b to 2300 along c, with a harmonic mean of 77, or 44.0 with the heavier counted as 50. Their density-of-states mass, that of one band with both spins which would hold as many carriers as all their valleys do, is 22.3 mₑ. At the edge's own wavevector, the next band of its spin lies 0.03 eV lower. Among the states within 0.1 eV of the edge, that vertical distance falls to zero. The other spin's edge lies about 1.79 eV lower.", "HSE06 puts the conduction bottom at Γ, so the electrons' masses may differ from these.", "The gap of these bands, 1.27 eV, is well under HSE06's, 3.62, so their edges may be other states than the real ones, or have other shapes.", "The remaining notes are on the crystal's structure and ground state.", "The crystal's relaxation moved far from the starting structure.", "The ground state's moments on plutonium are the spins alone, without the orbital moments that spin–orbit coupling brings. The real moments on plutonium, and their order, may be quite different, or they may vanish.", "The magnetic order is undecided, since the lowest states are too close to rank with confidence.", "The gap depends on the order: in r²SCAN+rVV10 and on the same k-points, another state, with opposed spins and no net moment, has a gap that is 0.08 eV wider."], "on_the_method": {"known_error": "We have no test on magnets or on bands as narrow as its electrons' and holes', whose masses depend strongly on the functional, and whose real carriers often hop as small polarons."}}, "run_times": {"this_property": ["r²SCAN+rVV10 single point with band energies, 4 runs (12 atoms, 210 k-points, spin-polarised): from 40 s (bands at 40 k-points) to 1.7 min (bands at 320 k-points) on 16 vCPUs (Intel Xeon), summing to 4.7 min.", "BoltzTraP2, band interpolation and Boltzmann transport (12 atoms, 6 bands, 77 irreducible k-points): 5 s on 4 vCPUs (Intel Xeon).", "Together these used 75 vCPU-minutes."]}}